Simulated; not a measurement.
{"formula": "YCoIn4", "space_group": "Cmcm", "property": "magnetic ground state among collinear orders", "method": {"name": "r²SCAN", "program": "dft", "known_error": "On metals of V to Ni other than oxides and halides in our tests, it told rightly whether a magnet has a net moment or is an antiferromagnet in 82 of 96, made strong magnets' net moments 14% too large on average, and gave moments to 13 of 22 that have no magnetic order. Its competing phases and elements may have used any of our builds. Put on one zero, their energies agreed within 0.13 meV per atom in nine of ten, but about one magnetic run in fifty ended in another state."}, "notes": ["The moments are spins alone, and a site's is that within a sphere whose radius is about 0.4 of its atom's shortest bond.", "r²SCAN puts the magnetic metals Cr, Fe and Co too low in energy beside many of their compounds, so one that has been made can seem unstable, most of all where that element is among its competing phases.", "Plain r²SCAN's moments in the antiferromagnetic metals that we tested were about right where the measured ones are large, but 1 to 2 μB too high where those are about 2 μB or less. Plain r²SCAN also gives moments, small or large, to many metals that have no magnetic order."], "caution": "Some of these results are doubtful; see the notes after them.", "structure": {"cell": {"a": 4.367, "b": 16.472, "c": 7.284}, "sites": [["Y", "4c", 0, 0.3724, 0.25], ["Co", "4c", 0, 0.7277, 0.25], ["In", "4a", 0, 0, 0], ["In", "4c", 0, 0.5717, 0.25], ["In", "8f", 0, 0.1868, 0.0481]], "relaxed_in": "r²SCAN", "starting_structure": "a guess, made by putting other elements into a known structure and scaling its cell"}, "values": {"magnetic_order": "antiferromagnetic", "kind_of_order_is_decided_in_this_method": true, "net_moment_μB_per_formula_unit": 0.0, "site_moments_μB": {"Co": [0.99, -0.99]}, "list_of_orders": [{"order": "the ground state's order (spins opposed in half of the Co–Co pairs at 4.28 Å, none at 7.20 Å and none at 8.31 Å)", "energy_meV_per_magnetic_atom": -18.2}, {"order": "spins opposed in half of the Co–Co pairs at 4.28 Å, all at 7.20 Å and half at 8.31 Å", "energy_meV_per_magnetic_atom": -12.3}, {"order": "spins opposed in half of the Co–Co pairs at 4.28 Å, none at 7.20 Å and all at 8.31 Å (0.7 μB on Co)", "energy_meV_per_magnetic_atom": -8.0}, {"order": "spins opposed in all of the Co–Co pairs at 4.28 Å, none at 7.20 Å and none at 8.31 Å (0.6 μB on Co)", "energy_meV_per_magnetic_atom": -3.1}, {"order": "no moments", "energy_meV_per_magnetic_atom": 0}]}, "ground_state": {"method": "r²SCAN", "program": "dft", "energy_above_hull_meV_per_atom": 72}, "notes_on_the_results": {"notes": ["By their coarse meshes of k-points, the list's energies can be several meV off.", "Spins are opposed in half of the Co–Co pairs at 4.31 Å and in all at 4.37 Å. The spins form (110) layers 1.9 to 2.3 Å apart, two up and two down. Only some starts reach its moments, and DFT often gives such a metal moments that the real one lacks, so this one's may not be real.", "This is the lowest state found from 11 collinear starts. The list's distances and energies, per Co, are from rougher runs with fewer k-points, on the structure relaxed from parallel spins. With the two compared states relaxed and with the full k-points, this state lies 22 meV per Co below the state without moments. The list leaves out further states, from −0.3 up."]}}